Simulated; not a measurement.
{"subject": "Diffusion of C as an interstitial along the coincidence interface of NiAl(110) with bcc Ta(110)", "series": ["Interstitials diffusing along the coincidence interface of NiAl(110) with bcc Ta(110), in which the moving element changes", "Diffusion of C as an interstitial along interfaces of NiAl (CsCl type), in which the liner or cap changes"], "method": "Plane-wave PAW r²SCAN, at a cutoff of 480 eV, with no spin–orbit coupling, zero-point energy, tunnelling or entropy. The periodic cell has 132 sites and one defect, 8.6 Å from its images. Its size is fixed, as are the atoms at its second interface, 16.5 Å away through the NiAl and 9.3 Å on the other side. The perfect crystal's cell has 128 sites, and meshes that are about as dense. A learned potential proposed the defect's forms and the hops between them, some of several atoms at once, from 4.5 Å into the NiAl, where heights are negative, to 1.0 Å beyond the interface. The guest wasn't tried on the sites of the Ta or inside that, where it may lie lower. An optimiser of ours then relaxed on r²SCAN's forces the forms that might be lowest, and the forms and saddles of the lowest routes, aiming at 0.03 eV/Å, on 6 k-points and with a Gaussian smearing of 0.25 eV. Those runs had no spin. Hops in which atoms pass from site to site in a ring round the cell, or that take an antisite about half its width from the rest of the defect, were left out. Each relaxed hop was traced from end to end, in steps that move no atom by more than about 1 Å, so a short one may have no points but its ends and its top. No frequencies were calculated. Each energy is a single point on 34 k-points, with a search for lower electronic states, extrapolated from a smearing of 0.15 eV. There the program solves a few k-points and interpolates to the rest, and the search's trials take a coarser mesh. The other methods are such single points on r²SCAN's deciding structures, on 34 k-points, scaled to their own volume of NiAl: PBEsol (390 eV, lengths × 0.9993) and RPBE (390 eV, lengths × 1.0186). Lengths, charges and moments are r²SCAN's. A route is a chain of hops that carries C on without end, at least partly along the named direction, and its migration barrier is its highest point over that defect's lowest form. Each migration barrier counts from the lowest state in its own cell, so where the interface binds the mover it can have a higher one than the crystal and still carry more.", "known_errors": "In random cases without a gap, a second search, twice as hard and on another potential, changed the easiest direction's value by 0.03 eV on average (2% of the mean value), and by over 0.1 eV in 4 of 32, and the other direction's by 0.02 eV on average (1% of the mean value), and by over 0.1 eV in 3 of 32. In tests, mostly of metals' grain boundaries, a new search in a cell of about twice the area changed the easiest direction's value by 0.15 eV on average (8% of the mean value), and by over 0.1 eV in 7 of 12, and the other direction's by 0.13 eV on average (6% of the mean value), and by over 0.1 eV in 3 of 11. One ordered boundary or interface at 0 K isn't a real one, which is more disordered and has many routes.", "lab_check": "This sort missed its lab check, of activation energies along wires' interfaces. Differences between liners or caps were off by 0.39 eV, or 128% of their measured size. Real liners and caps are often amorphous, and ours are crystals.", "clean_interface": {"method": "r²SCAN", "surface_cells_of_wire_and_partner": [2, 3], "angle_between_their_shortest_lattice_vectors_deg": 0.0, "wire_strain_percent": 0, "partner_principal_strains_percent": [0.1, 0.1], "wire_thickness_A": 16.5, "partner_thickness_A": 9.3, "wire_atoms_in_a_full_layer": 12, "wire_atoms_added_at_the_interface": 12, "wires_outer_layers": [{"atoms": 12, "spacing_from_the_partners_first_layer_A": 2.31}], "pairs_across_the_interface": {"Al-Ta": {"shortest_A": 2.77, "within_3.49_A": {"pairs_per_nm2": 25.9, "mean_A": 2.9}}, "Ni-Ta": {"shortest_A": 2.67, "within_3.53_A": {"pairs_per_nm2": 25.9, "mean_A": 2.96}}}, "work_of_separation_J_m2": 3.84, "parted_face": "The faces keep the interface's own arrangement or number of atoms, so they aren't both perfect.", "work_of_adhesion_against_a_perfect_face_J_m2": 3.85, "work_of_parting_one_layer_within_the_wire_J_m2": 3.53, "found_by": "learned potentials' searches over translations and the number of the wire's formula units, with the lowest forms relaxed in r²SCAN. The orientation and termination were chosen, and the interface was kept sharp."}, "doubts": ["Some of these results are doubtful; see the notes after them."], "in_the_perfect_crystal": [{"defect": "C as an interstitial", "searched": {"PET-MAD": {"starts": 23, "forms": 2, "paths": 14}, "r²SCAN": {"forms": 2, "paths": 1}}, "forms": [{"form": "A", "C": {"neighbours_A": {"Al": [1.86, 1.86], "Ni": [1.95, 1.95, 1.95, 1.95]}, "next_atom_beyond_those_A": 3.22, "Voronoi_volume_A3": 7.1}, "over_the_lowest_form_eV": {"r²SCAN": 0.0}}, {"form": "B", "C": {"neighbours_A": {"Ni": [1.8, 1.8], "Al": [2.04, 2.04, 2.04, 2.04]}, "next_atom_beyond_those_A": 3.25, "Voronoi_volume_A3": 7.5, "Bader_charge_e": -2.45}, "over_the_lowest_form_eV": {"r²SCAN": 0.06}}], "main_hops": [{"hop": 1, "between_forms": ["B", "A"], "atoms_that_move_A": [["C", 1.43]], "C_at_the_top": {"neighbours_A": {"Ni": [1.85, 1.85], "Al": [1.92, 1.92]}, "next_atom_beyond_those_A": 2.41, "Voronoi_volume_A3": 7.9, "Bader_charge_e": -2.1}, "top_over_its_two_ends_eV": {"r²SCAN": [0.37, 0.43]}, "top_over_the_lowest_form_eV": {"r²SCAN": 0.43}}], "lowest_route_in_any_direction": {"hops_in_a_repeat": 2, "repeat_A": 2.86, "highest_hop": 1, "migration_barrier_eV": {"r²SCAN": 0.43, "PBEsol": 0.42, "RPBE": 0.41}}}], "at_the_interface": [{"defect": "C as an interstitial", "searched": {"PET-MAD": {"starts": 131, "forms": 27, "paths": 108}, "r²SCAN": {"forms": 6, "paths": 7, "further_tops_looked_at": 10}}, "forms": [{"form": "A", "C": {"height_A": 1.3, "neighbours_A": {"Ta": [2.07, 2.07, 2.13, 2.13, 2.2]}, "next_atom_beyond_those_A": 2.94, "Voronoi_volume_A3": 10.8}, "over_the_lowest_form_eV": {"r²SCAN": 0.0}}, {"form": "B", "C": {"height_A": 0.06, "neighbours_A": {"Ni": [1.9], "Ta": [2.07, 2.13, 2.22], "Al": [2.08, 2.11]}, "next_atom_beyond_those_A": 3.09, "Voronoi_volume_A3": 9.2, "Bader_charge_e": -2.21}, "over_the_lowest_form_eV": {"r²SCAN": 1.09}}, {"form": "C", "C": {"height_A": 0.06, "neighbours_A": {"Ni": [1.92, 2.04], "Al": [1.93], "Ta": [2.03, 2.15, 2.24]}, "next_atom_beyond_those_A": 3.22, "Voronoi_volume_A3": 8.8, "Bader_charge_e": -1.94}, "over_the_lowest_form_eV": {"r²SCAN": 1.39}}, {"form": "D", "C": {"height_A": -1.05, "neighbours_A": {"Ni": [1.8, 1.8], "Al": [2.04, 2.05, 2.12], "Ta": [2.06]}, "next_atom_beyond_those_A": 3.31, "Voronoi_volume_A3": 7.7, "Bader_charge_e": -2.2}, "over_the_lowest_form_eV": {"r²SCAN": 2.68}}], "main_hops": [{"hop": 1, "between_forms": ["A", "A"], "atoms_that_move_A": [["C", 2.86]], "C_at_the_top": {"height_A": 2.07, "neighbours_A": {"Ta": [1.99, 2.0]}, "next_atom_beyond_those_A": 2.24, "Voronoi_volume_A3": 11.9}, "top_over_its_two_ends_eV": {"r²SCAN": [1.63, 1.63]}, "top_over_the_lowest_form_eV": {"r²SCAN": 1.63}}, {"hop": 2, "between_forms": ["A", "C"], "atoms_that_move_A": [["C", 2.96]], "C_at_the_top": {"height_A": 2.25, "neighbours_A": {"Ta": [1.98, 2.05, 2.07, 2.07]}, "next_atom_beyond_those_A": 2.99, "Voronoi_volume_A3": 11.6, "Bader_charge_e": -1.77}, "top_over_its_two_ends_eV": {"r²SCAN": [1.71, 0.32]}, "top_over_the_lowest_form_eV": {"r²SCAN": 1.71}}, {"hop": 3, "between_forms": ["A", "B"], "atoms_that_move_A": [["C", 3.47]], "C_at_the_top": {"height_A": 0.7, "neighbours_A": {"Ta": [2.01, 2.03, 2.3, 2.39], "Al": [2.24], "Ni": [2.31]}, "next_atom_beyond_those_A": 2.95, "Voronoi_volume_A3": 10.9}, "top_over_its_two_ends_eV": {"r²SCAN": [2.15, 1.06]}, "top_over_the_lowest_form_eV": {"r²SCAN": 2.15}}, {"hop": 4, "between_forms": ["D", "B"], "atoms_that_move_A": [["C", 2.18]], "C_at_the_top": {"height_A": -0.81, "neighbours_A": {"Ni": [1.8, 1.8], "Al": [2.03, 2.16, 2.31], "Ta": [2.04]}, "next_atom_beyond_those_A": 3.17, "Voronoi_volume_A3": 8.5, "Bader_charge_e": -2.02}, "top_over_its_two_ends_eV": {"r²SCAN": [0.23, 1.81]}, "top_over_the_lowest_form_eV": {"r²SCAN": 2.9}}, {"hop": 5, "between_forms": ["D", "C"], "atoms_that_move_A": [["C", 1.77]], "C_at_the_top": {"height_A": -0.79, "neighbours_A": {"Ni": [1.8, 1.81], "Al": [2.01, 2.19, 2.34], "Ta": [2.04]}, "next_atom_beyond_those_A": 3.14, "Voronoi_volume_A3": 8.6, "Bader_charge_e": -1.98}, "top_over_its_two_ends_eV": {"r²SCAN": [0.28, 1.57]}, "top_over_the_lowest_form_eV": {"r²SCAN": 2.96}}], "lowest_route_along_[001]": {"hops_in_a_repeat": 1, "repeat_A": {"[001]": 2.86, "[1-10]": 0.0}, "highest_hop": 1, "migration_barrier_eV": {"r²SCAN": 1.63, "PBEsol": 1.72, "RPBE": 1.66}}, "lowest_route_along_[1-10]": {"highest_hop": 5, "migration_barrier_eV": {"r²SCAN": 2.96, "PBEsol": 2.78, "RPBE": 2.85}}}], "result": {"in the perfect crystal": {"migration_barrier_eV": {"r²SCAN": 0.43, "PBEsol": 0.42, "RPBE": 0.41}}, "along [001]": {"migration_barrier_eV": {"r²SCAN": 1.63, "PBEsol": 1.72, "RPBE": 1.66}}, "along [1-10]": {"migration_barrier_eV": {"r²SCAN": 2.96, "PBEsol": 2.78, "RPBE": 2.85}}, "segregation_energy_eV_negative_if_bound": {"r²SCAN": -3.68, "PBEsol": -3.54, "RPBE": -3.5}, "easiest_top_over_the_lowest_state_in_the_perfect_crystal_eV": {"r²SCAN": -2.05, "PBEsol": -1.82, "RPBE": -1.83}, "easiest_direction_less_the_perfect_crystal_eV": {"r²SCAN": 1.2, "PBEsol": 1.3, "RPBE": 1.25}, "agreement": "The methods agree on the sign. In r²SCAN, PBEsol and RPBE the migration barrier is higher along the interface. They span 0.10 eV, or 8% of the largest.", "with_the_segregation_energy_counted": {"about": "That difference plus the segregation energy is the change in the activation energy of the flux that this defect carries, while it's dilute and in equilibrium with the perfect crystal. A strongly bound one soon fills its sites, and then gains less. Another defect may carry more.", "easiest_direction_less_the_perfect_crystal_eV": {"r²SCAN": -2.47, "PBEsol": -2.24, "RPBE": -2.24}, "agreement": "The methods agree on the sign. In r²SCAN, PBEsol and RPBE that flux has a lower activation energy along the interface. They span 0.23 eV, or 9% of the largest."}, "log10_rates": {"about": "The common logarithm of (kT/h) exp(−E/kT), per second, with that migration barrier as E. The prefactor is assumed, and entropies and correlation are left out, so it may be off by a few powers of ten. It's for a defect that is already there.", "at_100_C": {"easiest direction": {"r²SCAN": -9.1, "PBEsol": -10.3, "RPBE": -9.5, "spread": 1.2}, "perfect crystal": {"r²SCAN": 7.1, "PBEsol": 7.2, "RPBE": 7.4, "spread": 0.3}}, "at_400_C": {"easiest direction": {"r²SCAN": 0.9, "PBEsol": 0.3, "RPBE": 0.7, "spread": 0.6}, "perfect crystal": {"r²SCAN": 9.9, "PBEsol": 10.0, "RPBE": 10.1, "spread": 0.2}}}}, "structures": {"of": "C as an interstitial, at the interface, relaxed in r²SCAN", "cell_A": [[8.5906, 0.0, 0.0], [2.8635, 8.0993, 0.0], [1.9081, 0.719, 25.8135]], "interface_at_z_A": 12.91, "symbols": "Ni Al Ni Al Ta Ta Ta Ni Al Ni Al Ta Ta Ta Ni Al Ni Al Ta Ta Ta Ni Al Ni Al Ni Al Ni Al Ni Al Ni Al Ni Al Ni Al Ni Al Ni Al Ni Al Ni Al Ta Ta Ta Ta Ta Ta Ta Ta Ta Al Al Ni Ni Ni Al Ni Al Ni Al Ni Al Ni Al Ni Al Ni Al Ni Al Ni Al Ni Al Ni Al Ni Al Ta Ta Ta Ta Ta Ta Ta Ta Ta Al Al Ni Ni Ni Al Ni Al Ni Al Ni Al Ni Al Ni Al Ni Al Ni Al Ni Al Ni Al Ni Al Ni Al Ta Ta Ta Ta Ta Ta Ta Ta Ta Al Al Ni Ni C", "lowest_form_A": [[4.52, 8.46, 23.33], [3.05, 2.42, 23.39], [4.52, 4.42, 23.36], [3.13, 6.41, 23.39], [1.8, 7.04, 21.04], [4.36, 1.77, 21.04], [3.09, 4.4, 21.1], [7.39, 8.46, 23.33], [5.91, 2.42, 23.39], [7.38, 4.42, 23.36], [5.99, 6.41, 23.39], [4.67, 7.04, 21.04], [7.23, 1.77, 21.04], [5.95, 4.4, 21.1], [10.25, 8.46, 23.33], [8.78, 2.42, 23.39], [10.25, 4.42, 23.36], [8.85, 6.41, 23.39], [7.53, 7.04, 21.04], [10.09, 1.77, 21.04], [8.82, 4.4, 21.1], [4.51, 2.37, 25.4], [3.09, 4.42, 25.4], [4.53, 6.46, 25.4], [3.09, 8.47, 25.38], [2.61, 3.7, 1.61], [1.18, 5.73, 1.6], [2.61, 7.75, 1.6], [1.18, 1.68, 1.6], [2.61, 5.74, 3.63], [1.18, 7.76, 3.62], [2.61, 1.68, 3.63], [1.18, 3.71, 3.63], [2.61, 7.77, 5.64], [1.18, 1.69, 5.65], [2.61, 3.71, 5.65], [1.18, 5.74, 5.65], [2.61, 1.69, 7.66], [1.18, 3.72, 7.66], [2.61, 5.74, 7.67], [1.18, 7.77, 7.67], [2.61, 3.71, 9.68], [1.17, 5.76, 9.7], [2.63, 7.79, 9.69], [1.19, 1.7, 9.68], [2.49, 3.13, 14.04], [1.21, 5.76, 14.0], [2.77, 8.39, 14.06], [4.04, 1.7, 16.39], [3.13, 4.42, 16.41], [2.08, 7.08, 16.44], [3.07, 8.46, 18.75], [2.18, 3.07, 18.7], [4.01, 5.74, 18.7], [1.16, 3.77, 11.69], [1.22, 7.76, 11.7], [2.62, 5.76, 11.73], [2.61, 1.7, 11.74], [7.37, 2.37, 25.4], [5.95, 4.42, 25.4], [7.39, 6.46, 25.4], [5.95, 8.47, 25.38], [5.48, 3.7, 1.61], [4.05, 5.73, 1.6], [5.48, 7.75, 1.6], [4.04, 1.68, 1.6], [5.48, 5.74, 3.63], [4.04, 7.76, 3.62], [5.48, 1.68, 3.63], [4.04, 3.71, 3.63], [5.48, 7.77, 5.64], [4.05, 1.69, 5.65], [5.48, 3.71, 5.65], [4.04, 5.74, 5.65], [5.48, 1.7, 7.67], [4.04, 3.72, 7.66], [5.48, 5.74, 7.67], [4.04, 7.77, 7.66], [5.46, 3.7, 9.69], [4.04, 5.75, 9.69], [5.48, 7.79, 9.68], [4.03, 1.7, 9.68], [5.33, 3.12, 14.06], [4.04, 5.76, 13.99], [5.61, 8.39, 14.04], [6.92, 1.71, 16.4], [5.98, 4.44, 16.43], [4.94, 7.1, 16.42], [5.94, 8.46, 18.75], [5.05, 3.08, 18.7], [6.87, 5.74, 18.73], [4.01, 3.76, 11.71], [4.08, 7.74, 11.72], [5.47, 5.74, 11.73], [5.4, 1.69, 11.68], [10.24, 2.37, 25.4], [8.82, 4.42, 25.4], [10.26, 6.46, 25.4], [8.82, 8.47, 25.38], [8.34, 3.7, 1.61], [6.91, 5.73, 1.6], [8.34, 7.75, 1.6], [6.9, 1.68, 1.6], [8.34, 5.74, 3.63], [6.91, 7.76, 3.62], [8.34, 1.68, 3.63], [6.91, 3.71, 3.63], [8.34, 7.77, 5.64], [6.91, 1.69, 5.65], [8.34, 3.71, 5.65], [6.91, 5.74, 5.65], [8.33, 1.69, 7.67], [6.9, 3.72, 7.67], [8.34, 5.74, 7.68], [6.91, 7.77, 7.66], [8.34, 3.7, 9.69], [6.91, 5.74, 9.7], [8.34, 7.79, 9.69], [6.91, 1.7, 9.72], [8.26, 3.27, 14.03], [6.87, 5.77, 14.0], [8.42, 8.25, 14.03], [9.8, 1.71, 16.39], [8.86, 4.44, 16.45], [7.79, 7.08, 16.47], [8.8, 8.46, 18.77], [7.91, 3.08, 18.72], [9.73, 5.74, 18.73], [6.87, 3.74, 11.7], [6.92, 7.73, 11.69], [8.34, 5.75, 11.78], [8.41, 1.72, 11.68], [6.91, 1.71, 14.21]], "top_of_the_easiest_route_A": [[4.52, 8.46, 23.33], [3.05, 2.42, 23.39], [4.52, 4.42, 23.36], [3.13, 6.41, 23.39], [1.8, 7.04, 21.04], [4.36, 1.77, 21.04], [3.09, 4.4, 21.1], [7.39, 8.46, 23.33], [5.91, 2.42, 23.39], [7.38, 4.42, 23.36], [5.99, 6.41, 23.39], [4.67, 7.04, 21.04], [7.23, 1.77, 21.04], [5.95, 4.4, 21.1], [10.25, 8.46, 23.33], [8.78, 2.42, 23.39], [10.25, 4.42, 23.36], [8.85, 6.41, 23.39], [7.53, 7.04, 21.04], [10.09, 1.77, 21.04], [8.82, 4.4, 21.1], [4.53, 2.39, 25.39], [3.11, 4.43, 25.39], [4.55, 6.48, 25.39], [3.11, 8.48, 25.37], [2.65, 3.74, 1.59], [1.22, 5.77, 1.59], [2.65, 7.79, 1.59], [1.21, 1.72, 1.6], [2.67, 5.8, 3.61], [1.24, 7.82, 3.61], [2.67, 1.74, 3.62], [1.24, 3.77, 3.61], [2.69, 7.85, 5.63], [1.26, 1.77, 5.63], [2.69, 3.8, 5.61], [1.25, 5.82, 5.62], [2.7, 1.8, 7.65], [1.28, 3.82, 7.62], [2.7, 5.86, 7.64], [1.27, 7.88, 7.65], [2.69, 3.83, 9.64], [1.29, 5.88, 9.66], [2.73, 7.92, 9.68], [1.3, 1.81, 9.7], [2.78, 3.15, 14.09], [1.28, 5.81, 13.97], [2.77, 8.45, 14.04], [3.89, 1.55, 16.67], [3.1, 4.47, 16.46], [2.05, 7.15, 16.4], [3.01, 8.47, 18.73], [2.13, 3.08, 18.72], [3.97, 5.75, 18.7], [1.32, 3.9, 11.7], [1.31, 7.91, 11.68], [2.71, 5.93, 11.69], [2.72, 1.83, 11.78], [7.39, 2.39, 25.39], [5.97, 4.43, 25.39], [7.41, 6.48, 25.39], [5.97, 8.48, 25.37], [5.51, 3.75, 1.59], [4.08, 5.77, 1.59], [5.51, 7.79, 1.59], [4.08, 1.72, 1.6], [5.53, 5.8, 3.61], [4.1, 7.82, 3.61], [5.53, 1.74, 3.62], [4.1, 3.77, 3.61], [5.55, 7.85, 5.63], [4.12, 1.77, 5.64], [5.55, 3.79, 5.63], [4.12, 5.82, 5.63], [5.56, 1.8, 7.66], [4.13, 3.82, 7.64], [5.56, 5.84, 7.64], [4.14, 7.87, 7.65], [5.58, 3.82, 9.65], [4.15, 5.87, 9.66], [5.58, 7.91, 9.69], [4.13, 1.82, 9.68], [5.69, 3.38, 13.71], [4.11, 5.85, 13.96], [5.62, 8.46, 14.11], [6.82, 1.75, 16.32], [5.96, 4.44, 16.35], [4.92, 7.1, 16.43], [5.85, 8.4, 18.85], [5.02, 3.09, 18.72], [6.84, 5.72, 18.71], [4.08, 3.91, 11.62], [4.19, 7.86, 11.71], [5.61, 5.83, 11.72], [5.63, 1.86, 11.64], [10.26, 2.39, 25.4], [8.84, 4.43, 25.39], [10.28, 6.48, 25.39], [8.84, 8.48, 25.37], [8.38, 3.75, 1.59], [6.95, 5.77, 1.59], [8.38, 7.79, 1.59], [6.94, 1.72, 1.6], [8.39, 5.8, 3.61], [6.96, 7.82, 3.61], [8.39, 1.74, 3.62], [6.96, 3.77, 3.61], [8.41, 7.85, 5.63], [6.98, 1.77, 5.64], [8.41, 3.79, 5.62], [6.98, 5.82, 5.63], [8.45, 1.79, 7.65], [7.0, 3.82, 7.64], [8.43, 5.86, 7.64], [6.99, 7.87, 7.65], [8.5, 3.83, 9.62], [7.02, 5.88, 9.66], [8.44, 7.93, 9.67], [7.04, 1.83, 9.65], [8.44, 3.21, 14.01], [7.02, 5.9, 13.95], [8.51, 8.46, 14.04], [9.69, 1.73, 16.38], [8.84, 4.46, 16.4], [7.8, 7.06, 16.44], [8.76, 8.46, 18.75], [7.86, 3.07, 18.67], [9.7, 5.75, 18.7], [7.14, 3.93, 11.55], [7.02, 7.9, 11.7], [8.48, 5.95, 11.71], [8.46, 1.83, 11.74], [4.72, 2.18, 14.97]]}, "notes_on_the_results": {"doubts": ["For C as an interstitial, at the interface: it probably lies lower just beyond the searched zone, so it may not stay at the interface."]}, "run_times": ["search for forms and paths on the learned potential PET-MAD (133 atoms): 2,030 s on 16 vCPUs (AMD EPYC).", "r²SCAN relaxations of forms, paths and saddles in the DFT code, 27 runs (129 to 133 atoms): 222 to 8,363 s each on 8 vCPUs (AMD EPYC, AMD EPYC 9755, Intel Xeon, Intel Xeon 6975P-C).", "search for forms and paths on the learned potential PET-MAD, 13 runs (129 to 133 atoms): 3 to 584 s each on 8 vCPUs (AMD EPYC, Intel Xeon).", "r²SCAN single point, with a search for lower electronic states, in the DFT code, 9 runs (133 atoms): 49 to 58 s each on one H100.", "PBEsol stresses of the perfect crystal, for its lattice, in the DFT code (2 atoms): 5 s on 16 vCPUs (AMD EPYC).", "PBEsol single point, with a search for lower electronic states, in the DFT code, 6 runs (129 to 133 atoms): 22 to 37 s each on one H100.", "RPBE stresses of the perfect crystal, for its lattice, in the DFT code (2 atoms): 7 s on 16 vCPUs (AMD EPYC).", "RPBE single point, with a search for lower electronic states, in the DFT code, 6 runs (129 to 133 atoms): 19 to 28 s each on one H100.", "r²SCAN single point, with a search for lower electronic states, in the DFT code, 2 runs (128 to 132 atoms): 32 to 48 s each on one H200.", "PBEsol single point, with a search for lower electronic states, in the DFT code (132 atoms): 786 s on 16 vCPUs (Intel Xeon).", "RPBE single point, with a search for lower electronic states, in the DFT code (132 atoms): 1,165 s on 16 vCPUs (Intel Xeon).", "r²SCAN single point, with a search for lower electronic states, in the DFT code, 3 runs (129 atoms): 218 to 463 s each on 16 vCPUs (AMD EPYC 9R45, Intel Xeon).", "PBEsol single point, with a search for lower electronic states, in the DFT code (128 atoms): 17 s on one H200.", "RPBE single point, with a search for lower electronic states, in the DFT code (128 atoms): 20 s on one H200."]}